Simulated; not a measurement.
{"formula": "Cr2MnNi9", "space_group": "P4/mmm", "property": "magnetocrystalline anisotropy and orbital moments", "method": {"name": "r²SCAN with spin–orbit coupling, in the projected form, by second variation, summed by tetrahedra", "program": "dft", "known_error": "On 20 ferromagnetic metals in our tests, given their measured structures and orders, it had the measured easy direction for 16 and the anisotropy constant within a factor of two for 10, but another order can reverse its sign. r²SCAN has no unique form for spins that can tilt. On 60 random magnets with small cells, in the DFT code but with smearing, older PAW data and coarser k-meshes, the spin–orbit part in its multicollinear form, which we trust less, differed from the projected form's by a median of 21%, and had the other sign for 6. In the projected form, second variation came within 10% of self-consistent runs for 56 of the 58 of those that had both."}, "notes": ["The anisotropy field is 2K/M, the magnetic hardness is √(K/μ₀M²), and the bound on the energy product is for a coercivity as large as that field.", "The anisotropy is for 0 K, and includes the dipolar energy. We haven't tested the orbital moments against measurements.", "An element's sites are numbered as they come in the structure.", "The remaining notes are on the crystal's structure and ground state.", "r²SCAN puts the magnetic metals Cr, Fe and Co too low in energy beside many of their compounds, so one that has been made can seem unstable, most of all where that element is among its competing phases.", "r²SCAN can give a metal moments that are too large, or that the real one lacks, and can choose the wrong order."], "values": {"anisotropy_constant_MJ_per_m3": 0.29, "anisotropy_energy_meV_per_magnetic_atom": 0.03, "easy_axis": "c", "direction_is_clear_of_the_k_point_error": true, "anisotropy_field_T": 0.65, "magnetic_hardness_parameter": 0.54, "bound_on_the_energy_product_kJ_per_m3": 249, "spin_magnetisation_T": 1.12, "orbital_moments_μB": {"spins along c": {"Cr": 0.015, "Mn": 0.015, "Ni1": 0.035, "Ni2": 0.006, "Ni3": 0.005, "Ni4": 0.024}, "spins along a": {"Cr": 0.014, "Mn": 0.014, "Ni1": 0.038, "Ni2": 0.001, "Ni3": 0.01, "Ni4": 0.023}}}, "structure": {"cell": {"a": 3.533, "c": 10.624}, "sites": [["Cr", "2g", 0, 0, 0.3335], ["Mn", "1a", 0, 0, 0], ["Ni", "1c", 0.5, 0.5, 0], ["Ni", "2e", 0, 0.5, 0.5], ["Ni", "2h", 0.5, 0.5, 0.3345], ["Ni", "4i", 0, 0.5, 0.1681]], "relaxed_in": "r²SCAN", "starting_structure": "a calculated one from the Alexandria database"}, "ground_state": {"method": "r²SCAN", "program": "dft", "energy_above_hull_meV_per_atom": 24, "magnetic_order": "ferromagnetic"}, "notes_on_the_results": {"notes": ["Spin–orbit coupling is added to the collinear state by second variation. In r²SCAN the spin moments within atomic spheres are Cr 2.47, Mn 3.58, Ni1 0.75, Ni2 0.30, Ni3 0.39, Ni4 0.57 μB. The magnetic atoms are taken to be those of Cr, Mn, Ni1 and Ni4.", "The easy axis is c. Spins at right angles to it, along a, cost 0.0298 meV per magnetic atom more, so K = 0.288 MJ/m³, to within about 0.093 from the k-points and how they are summed.", "In meV per magnetic atom, the energy along a less that along c is made of +0.0130 from spin–orbit coupling in second variation with smearing, +0.0193 from removing the smearing and −0.0026 from the dipolar fields between the atoms (without a sample's shape). Half the change in each element's spin–orbit energy is Cr −0.0044, Mn −0.0002, Ni +0.0171. That splits what two elements cause together equally between them, and would add up to the first part if second order were exact. The shares leave out what removing the smearing adds, so they are at best a rough guide to which element causes the anisotropy.", "Orbital moments are means over a site's atoms, projected on orthogonalised (Löwdin) atomic orbitals, in second variation, and positive where parallel to the atom's spin.", "The dipolar part is summed over the spin density of the run without spin–orbit coupling. It leaves out each atom's field on itself, taking an atom to be all the points that lie nearest to it.", "In its projected form, r²SCAN sees the spin density only along the direction that is being tested, so a tilt of the spins away from that direction has no exchange field.", "The finest k-mesh has 7,776 points. The directions' energies are summed on it by tetrahedra, which have no smearing but converge more slowly with the k-mesh. The density, the spin and orbital moments and the elements' shares have a Gaussian smearing of 0.1 eV. The PAW data and the cutoff, of 528 eV, are the defaults of the DFT code."]}, "run_times": {"this_property": ["r²SCAN single point (12 atoms, 288 k-points, spin-polarised): 1.7 min on 4 vCPUs (Intel Xeon).", "NumPy and SciPy, dipolar sum over the spin density: 12 s on 4 vCPUs (Intel Xeon).", "r²SCAN single point with force-theorem magnetic anisotropy, continued from the converged state, 2 runs (12 atoms, 288 k-points, spin-polarised): 11 min (2,304-point k-mesh for the non-self-consistent bands) and 26 min (7,776-point k-mesh for the non-self-consistent bands) on 4 vCPUs (Intel Xeon).", "Together these used 2.6 vCPU-hours."]}}